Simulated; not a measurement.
{"formula": "Mg2In3Bi", "space_group": "P-1", "property": "relaxed structure and formation energy", "method": {"name": "r²SCAN", "program": "dft", "known_error": "On alloys and other crystals with few anions or none in our tests, it missed measured formation enthalpies by 0.05 eV per atom and volumes by 1.5% on average. Its competing phases and elements may have used any of our builds. Put on one zero, their energies agreed within 0.13 meV per atom in nine of ten, but about one magnetic run in fifty ended in another state."}, "notes": ["DFT took every step of the relaxation. No distortion of lower symmetry was looked for, except any that an order of spins or orbitals brings, so the crystal may be unstable against one.", "The hull is built from a list of measured and predicted phases of these elements, in the same method. Most of those were relaxed by a learned potential and then loosely by DFT, which in a few left the potential's cell as it was.", "Without spin–orbit coupling, which lowers free atoms of Tl, Pb, Bi and Po, the cohesive energy is too high.", "The states at the Fermi level are averaged over about 0.1 eV.", "A label such as Mg1 counts that element's sites, in the structure's order.", "The formation energy is relative to hcp Mg, tetragonal In and rhombohedral Bi.", "Our list of phases has no other structure of this formula, so none was compared."], "caution": "Some of these results are doubtful; see the notes after them.", "values": {"formation_energy_eV_per_atom": -0.103, "energy_above_hull_meV_per_atom": 66, "cohesive_energy_eV_per_atom": 2.25, "band_gap_eV": 0.0, "states_at_fermi_level_per_eV_per_atom": 0.35, "unenhanced_sommerfeld_coefficient_mJ_per_K2_per_mol_of_atoms": 0.83, "density_g_per_cm3": 6.39, "volume_Å3_per_atom": 26.09, "magnetic_order": "none", "formation_energy_with_spin_orbit_eV_per_atom": -0.098, "band_gap_with_spin_orbit_eV": 0.0, "states_at_fermi_level_with_spin_orbit_per_eV_per_atom": 0.36, "dimensions_of_bonding": 3, "is_polar": false, "nearest_neighbours_Å": {"Mg–Bi": 2.96, "In–In": 2.98, "Mg–In": 3.01}, "neighbours": {"Mg1": "4 Bi (3 at 2.99 to 3.07 and 1 at 3.50 Å), 3 In (1 at 3.10, 1 at 3.21 and 1 at 3.29 Å) and 3 Mg (1 at 3.21, 1 at 3.23 and 1 at 3.49 Å)", "Mg2": "3 Bi (1 at 2.96, 1 at 3.04 and 1 at 3.27 Å), 5 In at 3.01 to 3.61 Å and 2 Mg at 3.21 and 3.23 Å", "In1": "3 Mg (1 at 3.08, 1 at 3.10 and 1 at 3.26 Å) and 6 In at 3.12 to 3.27 Å", "In2": "7 In at 2.98 to 3.29 Å and 1 Mg at 3.01 Å", "In3": "4 In at 3.05 to 3.27 Å, 4 Mg (2 at 3.21, 1 at 3.29 and 1 at 3.61 Å) and 1 Bi at 3.27 Å", "Bi": "7 Mg at 2.96 to 3.50 Å and 1 In at 3.27 Å"}, "shortest_distances_of_other_pairs_Å": {"Bi–Bi": 3.96}, "lowest_mixture_of_other_formulas": [{"formula": "Mg3Bi2", "space_group": "Ia-3", "share_of_atoms": 0.417, "formation_energy_eV_per_atom": -0.324, "structure_is_from": "the Materials Project"}, {"formula": "Mg2In5", "space_group": "P4/mbm", "share_of_atoms": 0.292, "formation_energy_eV_per_atom": -0.096, "structure_is_by_analogy": true}, {"formula": "In", "space_group": "Cmce", "share_of_atoms": 0.292, "formation_energy_eV_per_atom": -0.019, "lies_below_the_elements_reference": true, "structure_is_by_analogy": true}], "energy_above_that_mixture_meV_per_atom": 66}, "structure": {"cell": {"a": 4.645, "b": 6.404, "c": 10.984, "alpha": 76.51, "beta": 84.41, "gamma": 80.91}, "sites": [["Mg", "2i", 0.1716, 0.2739, 0.1022], ["Mg", "2i", 0.2762, 0.0794, 0.8085], ["In", "2i", 0.1902, 0.998, 0.3741], ["In", "2i", 0.2539, 0.3336, 0.5412], ["In", "2i", 0.6204, 0.3583, 0.2941], ["Bi", "2i", 0.28, 0.7307, 0.0785]], "relaxed_in": "r²SCAN", "before_relaxation": {"source": "a calculated one from the Alexandria database", "space_group": "P-1", "cell": {"a": 4.582, "b": 7.31, "c": 10.339, "alpha": 74.73, "beta": 77.69, "gamma": 73.23}, "sites": [["Mg", "2i", 0.0407, 0.2988, 0.1388], ["Mg", "2i", 0.3058, 0.0434, 0.8611], ["In", "2i", 0.1176, 0.8888, 0.3698], ["In", "2i", 0.212, 0.4549, 0.6217], ["In", "2i", 0.466, 0.2094, 0.3695], ["Bi", "2i", 0.3387, 0.6782, 0.0915]]}}, "notes_on_the_results": {"notes": ["The values with spin–orbit coupling rest on a further run, with no atom moved. All the others leave it out. The coupling's change in the states at the Fermi level is only rough, above all near a band's edge, since its tetrahedra aren't corrected for the bands' curvature.", "The crystal's relaxation moved far from the starting structure.", "Started from a learned potential's guess instead, DFT relaxes the crystal into another form, which isn't clearly lower.", "No moments survive from a start with parallel spins."]}, "run_times": {"relaxation_and_ground_state": ["The learned potential PET-MAD, first guess at the structure, which DFT may not use (12 atoms): 12 s on 4 vCPUs (AMD EPYC).", "r²SCAN single point, 2 runs (12 atoms, 32 k-points, spin-polarised): 21 to 25 s each on 4 vCPUs (AMD EPYC).", "r²SCAN single point, 6 runs (12 atoms): from 7 s (112 k-points, light settings) to 22 s (336 k-points) on 16 vCPUs (AMD EPYC), summing to 82 s.", "r²SCAN relaxation, 7 runs (12 atoms): from 18 s (60 k-points, 9 steps) to 72 s (336 k-points, 8 steps) on 16 vCPUs (AMD EPYC), summing to 4.9 min.", "r²SCAN single point with band energies (12 atoms, 168 k-points, bands at 364 k-points): 25 s on 16 vCPUs (AMD EPYC).", "r²SCAN single point with density of states (12 atoms, 80 k-points, 640-point k-mesh for the density of states): 15 s on 16 vCPUs (AMD EPYC).", "r²SCAN+SOC single point with density of states (12 atoms, 80 k-points, 640-point k-mesh for the density of states): 76 s on 16 vCPUs (AMD EPYC).", "Together these used 2.2 vCPU-hours."]}}